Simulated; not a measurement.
{"property": "cleavage", "host": "WSi2", "host_structure": "C11b", "plane": "(1 1 0)", "series": ["The cleavage of C11b WSi2", "The cleavage of C11b crystals on (1 1 0)"], "definition": "The work of separation is the energy to part the crystal at a cut, per unit area, and so is the sum of the two new faces' energies. The rigid one moves the two sides apart with no atom relaxed, and the traction is its slope with the opening. The cut is the one with the lowest relaxed work that was found in the plane's own cell, and the lowest work also counts any wider cell that was searched. Griffith's toughness is the stress intensity at which a sharp mode-I crack on this plane releases the lowest work, by anisotropic elasticity in plane strain. It is given as a range over the directions of the crack's front. It leaves out lattice trapping and plastic flow, so a ductile metal's real toughness is far higher. The z axis is the plane's normal, so a slab's upper face is (1 1 0).", "method": "r²SCAN in VASP 6.6.1 (a patched build), on 21 atoms that are 15.9 Å thick, in a cell of 4.51 × 4.51 Å at 60°, with about 12.5 Å of vacuum once they're apart. The learned potential PET-MAD ranked 3 cuts of the plane's own cell, and searched the lowest for other forms, in 36 relaxations from shakes and bursts of heat. It searched 2 doubled cells likewise, for reconstructions and stepped cuts, in 219 more. r²SCAN then relaxed the starts that are listed, and every value and structure here is DFT's. No atom was added or removed, and a reconstruction of a longer period would be missed. Proposed forms in which a layer peels off were left out, since in a metastable crystal they begin another phase. So were clean faces on which the search's heat or hard shakes had put an atom on another element's site, or sunk one metal below another, which takes diffusion. The slab's middle, with 3 of its atoms, was held as in the crystal. The rest was relaxed on 48 k-points, and the energy is on 108 k-points, with Methfessel–Paxton smearing of 0.2 eV and, where its faces differ, a dipole correction. A relaxation had that only if the slab has a gap and its two vacuum levels differ by over 1 eV. The closed cell has the same points in the plane, and its cut was opened by lengthening its third vector, with fewer points along that as it opens, which can move the curve's tail by up to 3% of the work. All values are from plane waves to 600 eV and the PAW datasets W_sv_GW and Si. Stresses were corrected for the basis's Pulay stress. Moments, parallel on each face, were tried on any d elements among the atoms that lose bonds. A magnetic state is given if it's over 4 meV lower, so where moments are just setting in, a traction can be too high by a few per cent of the peak. PBEsol, RPBE and r²SCAN+rVV10 repeated the key energies, and the traction at r²SCAN's peak, as single points on its structures, strained to their own lattices, but for r²SCAN+rVV10, which is on r²SCAN's. The other functionals had the starting moments of r²SCAN's magnetic states, and tried no others. Bader's charges are from critic2. Neighbours are listed out to 3.14 Å, or to 1.22 times the nearest one's distance if that is more, and gaps are those on the k-mesh. There is no spin–orbit coupling, zero-point motion or temperature.", "known_errors": "The main method missed its check against published measurements, most of them taken from abstracts or at second hand: Griffith's toughness was off by 64% (1.3 MPa√m) at the median of 12 measured planes of metallic crystals, and too low in 9, as plastic flow adds to the real one, and the order was right in 60% of the pairs whose measurements differ by over 30%. The plane of lowest toughness was one that is seen to cleave most readily in 36 of 47 crystals. In a sample of planes, a finer k-mesh or a thicker slab moved the work by under 1%, but by 3% where a face reconstructs deeply. Single points in a second code, our DFT code, on the same structures gave most works within 2%, and all within about 4%. With dispersion a slab still attracts its images: twice the vacuum raised such functionals' works by up to 0.013 J/m², which is 3% of a layered crystal's. A harder search of the wider cells was then added wherever a wider form competes, except in metallic elements, but such a plane may have a still lower one. The traction is that of the cut of the lowest rigid work, and on the learned potential another cut's peak is over 10% lower in 4% of planes.", "rigid_work_of_separation_J_per_m2": {"r2SCAN": 5.17, "PBEsol": 5.39, "RPBE": 4.55, "r2SCAN+rVV10": 5.76}, "relaxed_work_of_separation_J_per_m2": {"r2SCAN": 4.89, "PBEsol": 5.12, "RPBE": 4.27, "r2SCAN+rVV10": 5.47}, "agreement_on_the_lowest_work": "The methods span 1.2 J/m², or 24% of their mean size.", "peak_traction_GPa": {"r2SCAN": 38.9, "PBEsol": 39.9, "RPBE": 35.6, "r2SCAN+rVV10": 40.2}, "agreement_on_the_traction": "The methods span 4.6 GPa, or 12% of their mean size.", "opening_at_the_peak_r2SCAN_ang": 0.54, "Griffith_toughness_r2SCAN_MPa_sqrt_m": [1.5, 1.57], "stiffness_along_the_normal_r2SCAN_GPa": 506, "cut": {"bonds_broken_in_the_cell": "4 W–Si of 2.61 Å, 2 Si–Si of 2.63 Å", "outermost_atoms": "1 W + 2 Si on both faces", "gap_between_its_atomic_planes_ang": 2.27, "bonds_broken_per_nm2": 33.9, "rigid_work_per_broken_bond_r2SCAN_eV": 0.95}, "perfect_crystal_r2SCAN": {"space_group": "I4/mmm (139)", "conventional_cell_to_which_the_indices_refer": {"a_ang": 3.211, "c_ang": 7.8}, "atoms": [{"element": "W", "neighbours_ang": "10 Si at 2.611", "bader_charge_e": 0.07}, {"element": "Si", "neighbours_ang": "1 Si at 2.576, 5 W at 2.611, 4 Si at 2.628", "bader_charge_e": -0.04}]}, "rigid_opening_r2SCAN": {"columns": ["opening_ang", "energy_J_per_m2", "traction_GPa"], "rows": ["0 | 0.0 | -0.03", "0.15 | 0.178 | 21.8", "0.3 | 0.6 | 33.4", "0.45 | 1.143 | 38.2", "0.54 | 1.491 | 38.9", "0.6 | 1.724 | 38.7", "0.8 | 2.469 | 35.3", "1.05 | 3.268 | 28.7", "1.4 | 4.083 | 17.9", "1.9 | 4.684 | 7.25", "2.6 | 4.985 | 2.52", "3.6 | 5.124 | 0.66", "apart | 5.174 | –"]}, "starts_on_the_coarser_mesh_r2SCAN": [{"start": "the rigid cut", "work_J_per_m2": 4.89, "ended": "as the one given"}, {"start": "a shake of the best", "work_J_per_m2": 4.89}], "relaxed_slab_r2SCAN": {"work_function_eV": 4.2, "outermost_atoms_of_either_face": [{"element": "Si", "depth_ang": 0.0, "moved_outwards_ang": 0.03, "moved_sideways_ang": 0.03, "neighbours_ang": "1 Si at 2.519, 2 W at 2.600, 2 W at 2.646, 3 Si at 2.654", "bader_charge_e": -0.07}, {"element": "W", "depth_ang": 0.15, "moved_outwards_ang": -0.12, "moved_sideways_ang": 0.0, "neighbours_ang": "2 Si at 2.492, 4 Si at 2.600, 2 Si at 2.645", "bader_charge_e": 0.02}, {"element": "Si", "depth_ang": 2.28, "moved_outwards_ang": 0.02, "moved_sideways_ang": 0.0, "neighbours_ang": "1 W at 2.492, 1 Si at 2.583, 3 W at 2.611, 2 Si at 2.625, 1 Si at 2.637, 1 W at 2.638, 1 Si at 2.648", "bader_charge_e": 0.0}, {"element": "W", "depth_ang": 2.33, "moved_outwards_ang": -0.03, "moved_sideways_ang": 0.0, "neighbours_ang": "2 Si at 2.587, 6 Si at 2.611, 2 Si at 2.648, 2 W at 3.149", "bader_charge_e": 0.12}], "structure": {"cell_ang": [[4.513, 0.0, 0.0], [2.229, 3.924, 0.0], [0.0, 0.0, 26.1]], "atoms_ang": ["W 1.142 -1.962 6.365", "Si -1.140 -3.290 6.218", "Si -3.317 -4.558 6.218", "W 2.284 -3.924 8.548", "Si 0.030 -5.237 8.497", "Si -2.203 -6.536 8.497", "W 3.426 -5.886 10.797", "Si 1.177 -7.195 10.785", "Si -1.066 -8.501 10.785", "W 4.568 -7.848 13.061", "Si 2.311 -9.162 13.061", "Si 0.085 -10.458 13.061", "W 5.710 -9.810 15.324", "Si 3.461 -11.119 15.336", "Si 1.218 -12.425 15.336", "W 6.853 -11.772 17.574", "Si 4.598 -13.085 17.625", "Si 2.366 -14.384 17.625", "W 7.995 -13.734 19.756", "Si 5.713 -15.063 19.903", "Si 3.535 -16.330 19.903"]}}, "run_times": ["r²SCAN relaxation of the crystal, in VASP (3 atoms): 480 s on 16 vCPUs (AMD EPYC).", "a search of cuts and their faces on the learned potential PET-MAD (21 atoms): 108 s on 16 vCPUs (AMD EPYC).", "r²SCAN relaxation of a slab, in VASP (21 atoms): 556 s on 32 vCPUs (AMD EPYC).", "r²SCAN trial of moments, in VASP (21 atoms): 1,626 s on 32 vCPUs (AMD EPYC).", "r²SCAN relaxation of a slab, from a shake, in VASP (21 atoms): 852 s on 32 vCPUs (AMD EPYC).", "r²SCAN single point of the closed cell, in VASP (21 atoms): 234 s on 32 vCPUs (AMD EPYC).", "r²SCAN single point of a slab, in VASP, 2 runs (21 atoms): 384 to 1,191 s each on 32 vCPUs (AMD EPYC).", "r²SCAN single point of a partly opened cut, in VASP, 11 runs (21 atoms): 188 to 444 s each on 32 vCPUs (AMD EPYC, Intel Xeon).", "PBEsol relaxation of the crystal, in VASP (3 atoms): 55 s on 16 vCPUs (AMD EPYC).", "PBEsol single point of the closed cell, in VASP (21 atoms): 106 s on 32 vCPUs (AMD EPYC).", "PBEsol single point of a slab, in VASP, 2 runs (21 atoms): 105 to 134 s each on 32 vCPUs (AMD EPYC, Intel Xeon).", "PBEsol single point of a partly opened cut, in VASP (21 atoms): 198 s on 32 vCPUs (AMD EPYC).", "RPBE relaxation of the crystal, in VASP (3 atoms): 82 s on 16 vCPUs (AMD EPYC).", "RPBE single point of the closed cell, in VASP (21 atoms): 106 s on 32 vCPUs (Intel Xeon).", "RPBE single point of a slab, in VASP, 2 runs (21 atoms): 107 to 206 s each on 32 vCPUs (AMD EPYC, Intel Xeon).", "RPBE single point of a partly opened cut, in VASP (21 atoms): 107 s on 32 vCPUs (AMD EPYC).", "r²SCAN+rVV10 single point of the closed cell, in VASP (21 atoms): 274 s on 32 vCPUs (AMD EPYC).", "r²SCAN+rVV10 single point of a slab, in VASP, 2 runs (21 atoms): 236 to 417 s each on 32 vCPUs (AMD EPYC, Intel Xeon).", "r²SCAN+rVV10 single point of a partly opened cut, in VASP (21 atoms): 458 s on 32 vCPUs (AMD EPYC).", "a search of faces in a wider cell on the learned potential PET-MAD, 2 runs (42 atoms): 424 to 495 s each on 16 vCPUs (AMD EPYC).", "r²SCAN phonons and stiffness of the unstrained crystal, in VASP (24 atoms): 1,461 s on 32 vCPUs (AMD EPYC)."]}